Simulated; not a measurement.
{"formula": "CsSnPO4", "space_group": "Pnma", "property": "electric field gradients and quadrupole couplings", "method": {"name": "r²SCAN", "program": "dft", "known_error": "In our tests on 74 crystals, 83 quadrupole couplings of various elements lay typically 10% from the measured ones, and within 25% four times in five, though small ones can be far off."}, "notes": ["The gradients are for atoms at rest. Vzz is the tensor's principal value of largest size. A coupling is the size of eQVzz/h, for the isotope's tabulated quadrupole moment Q (Stone, IAEA, INDC(NDS)-0833, 2021). A site's number counts its element's sites in the structure's order.", "Spin–orbit coupling is left out, which can move the gradients at and beside Sn. In our tests it moved some heavy elements' by next to nothing, and Bi's in Bi₂Se₃ by over half.", "The remaining notes are on the crystal's structure and ground state.", "The gap in r²SCAN is typically 20 to 30% too narrow, by our tests."], "values": {"sites": {"Cs": {"Vzz_1e21_V_per_m2": 10.0, "asymmetry": 0.67, "isotope": "133Cs", "quadrupole_coupling_size_MHz": 0.83, "highest_NQR_line_MHz": 0.169}, "Sn": {"Vzz_1e21_V_per_m2": -24.0, "asymmetry": 0.04}, "P": {"Vzz_1e21_V_per_m2": -2.73, "asymmetry": 0.58}, "O1": {"Vzz_1e21_V_per_m2": 7.36, "asymmetry": 0.29, "Vzz_axis": "towards a neighbouring P", "isotope": "17O", "quadrupole_coupling_size_MHz": 4.56, "highest_NQR_line_MHz": 1.35}, "O2": {"Vzz_1e21_V_per_m2": 8.5, "asymmetry": 0.79, "Vzz_axis": "at 16° to its shortest bond (to P)", "isotope": "17O", "quadrupole_coupling_size_MHz": 5.26, "highest_NQR_line_MHz": 1.44}, "O3": {"Vzz_1e21_V_per_m2": 8.9, "asymmetry": 0.62, "Vzz_axis": "at 16° to its shortest bond (to P)", "isotope": "17O", "quadrupole_coupling_size_MHz": 5.51, "highest_NQR_line_MHz": 1.55}}}, "structure": {"cell": {"a": 16.132, "b": 5.503, "c": 6.245}, "sites": [["Cs", "4c", 0.1881, 0.25, 0.2299], ["Sn", "4c", 0.0234, 0.25, 0.778], ["P", "4c", 0.4021, 0.25, 0.1038], ["O", "4c", 0.353, 0.25, 0.8979], ["O", "4c", 0.498, 0.25, 0.0587], ["O", "8d", 0.1181, 0.5191, 0.7382]], "relaxed_in": "r²SCAN", "starting_structure": "a guess, made by putting other elements into another crystal's structure, and relaxing or resizing it with learned potentials"}, "ground_state": {"method": "r²SCAN", "program": "dft", "energy_above_hull_meV_per_atom": 0, "magnetic_order": "none"}, "notes_on_the_results": {"notes": ["By Löwdin's projections, O1's p orbital along the axis of Vzz holds 1.56 electrons, and the two across it 1.75 each on average; O2's p orbital along the axis of Vzz holds 1.53 electrons, and the two across it 1.77 each on average; O3's p orbital along the axis of Vzz holds 1.53 electrons, and the two across it 1.77 each on average. These counts move charge from anions to cations, so they compare only between sites with like neighbours, and to about 0.03 electron. In our tests such counts followed large changes of a gradient, but not always those of about 10%."]}, "run_times": {"this_property": ["r²SCAN single point with electric field gradients (28 atoms, 72 k-points): 14 s on 16 vCPUs (Intel Xeon).", "r²SCAN single point (28 atoms, 72 k-points): 39 s on 16 vCPUs (Intel Xeon).", "Together these used 14 vCPU-minutes."]}}